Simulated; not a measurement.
{"material": "amorphous Si₅₁B₄₉ oxynitride with 26% N", "nominal_atomic_percent": {"B": 19.19, "N": 15.82, "O": 45.02, "Si": 19.98}, "how_its_cells_were_made": "The learned potential PET-MAD-S 1.6 cooled 6 melts of about 101 atoms (starting temperature 4000 to 4400 K) at 110 to 120 K/ps, with its pressure corrected to DFT's, to 45% of their starting temperature, and then to 300 K in a few ps. VASP, in r²SCAN+rVV10 without spin, then relaxed each glass's atoms and volume at 0 K. Springs kept the hot anions from pairing. So fast a quench leaves more disorder than a real glass has, and the composition may really crystallise or unmix.", "caution": "Some of these results are doubtful; see the notes after them.", "cell": "Number 6 of 6. One cell's values scatter about the glass's.", "atoms_in_the_cell": {"B": 18, "N": 16, "O": 43, "Si": 20}, "structure": {"method": "A learned potential's quench, last relaxed in r²SCAN+rVV10 by our DFT code.", "cubic_cell_side_angstrom": 10.792, "positions_angstrom": {"B": [[1.0, 0.2, 0.31], [9.95, 7.43, 4.63], [5.56, 10.64, 1.87], [8.55, 2.66, 8.34], [0.22, 0.63, 7.06], [7.9, 6.94, 6.28], [2.13, 2.71, 3.58], [5.64, 4.32, 8.9], [6.02, 4.93, 0.61], [2.6, 10.11, 0.66], [4.81, 8.77, 0.82], [6.64, 7.13, 1.23], [2.78, 1.88, 10.61], [4.11, 6.47, 5.24], [6.33, 5.2, 5.3], [10.56, 6.4, 6.08], [5.75, 10.31, 8.53], [1.25, 2.16, 8.54]], "N": [[9.2, 6.76, 5.69], [3.43, 8.99, 0.97], [2.04, 2.67, 9.64], [7.98, 2.09, 7.13], [1.15, 9.71, 0.94], [0.44, 5.15, 9.62], [0.55, 0.9, 5.64], [6.03, 4.41, 10.09], [0.54, 7.17, 5.08], [7.54, 8.17, 6.99], [5.47, 0.37, 3.03], [5.05, 5.47, 4.63], [3.02, 3.75, 3.02], [7.2, 10.42, 8.4], [7.6, 1.8, 4.09], [2.39, 0.54, 10.78]], "O": [[3.83, 6.3, 6.58], [0.52, 3.11, 7.84], [7.05, 4.05, 5.35], [6.97, 5.84, 1.04], [5.26, 2.96, 3.83], [10.46, 7.93, 9.1], [9.8, 0.12, 7.46], [8.97, 3.99, 8.36], [5.64, 9.94, 0.78], [9.59, 3.11, 5.33], [5.49, 8.98, 8.92], [9.56, 8.05, 3.51], [7.07, 8.45, 4.33], [5.07, 4.58, 1.54], [0.11, 5.51, 7.02], [7.51, 8.02, 1.8], [7.85, 7.91, 9.7], [1.13, 0.89, 8.08], [8.39, 10.23, 2.88], [3.35, 7.34, 4.54], [3.42, 3.81, 5.8], [1.64, 7.52, 2.65], [0.99, 3.18, 4.12], [7.82, 10.51, 5.79], [8.73, 1.83, 9.47], [2.42, 1.35, 3.72], [9.1, 10.01, 10.52], [5.21, 4.22, 7.66], [9.88, 7.29, 0.49], [1.67, 7.15, 0.03], [6.79, 6.21, 6.07], [10.76, 1.07, 0.14], [4.79, 0.34, 8.03], [2.82, 4.86, 8.41], [2.7, 4.75, 0.4], [1.8, 9.53, 4.32], [10.09, 1.43, 3.29], [8.38, 1.36, 1.27], [3.71, 2.41, 0.68], [3.09, 0.16, 6.04], [5.45, 1.28, 5.65], [5.37, 7.54, 0.85], [5.32, 9.51, 6.0]], "Si": [[8.2, 0.39, 7.23], [1.96, 0.25, 4.89], [4.17, 4.02, 4.29], [3.63, 3.86, 1.42], [7.08, 8.68, 8.53], [10.52, 4.48, 8.2], [4.62, 0.14, 6.42], [3.74, 4.76, 7.1], [8.01, 2.78, 5.49], [9.31, 8.42, 10.22], [5.91, 1.54, 4.1], [0.24, 6.77, 10.18], [9.17, 0.86, 10.72], [6.89, 9.18, 5.75], [8.12, 8.69, 3.11], [1.88, 8.21, 1.23], [10.66, 2.13, 4.64], [8.58, 1.04, 2.88], [1.84, 7.89, 4.23], [2.03, 4.4, 9.76]]}}, "density": {"method": "The volume that VASP's r²SCAN+rVV10 gave after the learned potential's quench.", "known_error": "It was 4% from the measured density (root mean square) in 45 oxide glasses and dense films.", "g_per_cm3": 2.2}, "thermal_conductivity": {"method": "Calculated by the harmonic theory of Allen and Feldman, in r²SCAN+rVV10 without spin, by our plane-wave PAW DFT code. That relaxed the cell's atoms again at its volume, to 0.003 eV/Å, and found its force constants by perturbation theory, at 500 eV and Γ. They were interpolated to 4×4×4 wavevectors, with the long-ranged forces of the Born charges. A mode's diffusivity sums its couplings to the others by the heat flux, and we gave that sum's delta function a Gaussian's standard deviation of 1.9 meV, which is four spacings of the lower half of the modes. The modes have Bose–Einstein statistics, and the structure is frozen at every temperature. Anharmonicity, the long free paths of sound waves, any electrons' heat and a film's interfaces are left out.", "known_error": "It usually reads low, and it failed its check on films. For about 55 bulk oxide glasses at room temperature, it gave a median 0.8 of the measured value, and 0.65 to 1.1 for eight in ten. About a quarter of those were measured as diffusivities, which we multiplied by our own heat capacities. For 19 oxide and nitride films the median was 0.8 too, but that range was 0.5 to 1.6, and it predicted the changes between one laboratory's films no better than assuming none. In–Zn and In–Ga–Zn oxides read 0.45 to 0.75, and no oxide of Hf or Zr could be checked. Other temperatures are nearly unchecked, and the cold values can be much lower still, as Si₃N₄'s was at 100 K.", "at_300_k_w_per_m_k": 0.777, "along_x_y_and_z_at_300_k_w_per_m_k": [0.792, 0.785, 0.753], "by_temperature_w_per_m_k": {"100 K": 0.355, "150 K": 0.506, "200 K": 0.62, "250 K": 0.707, "300 K": 0.777, "400 K": 0.878, "500 K": 0.946, "600 K": 0.993}}, "dielectric_response": {"method": "Perturbation theory in r²SCAN+rVV10 by our DFT code, on a shifted 2×2×2 mesh, with the ions' part from the harmonic modes at Γ. One soft mode can dominate that part in a cell.", "known_error": "These weren't themselves checked against measurements. In 356 oxide cells both constants were a median 2% above those of a method in VASP, whose static constant erred by about 25% against measured oxides. That one was 1.6 to 1.8 times too high for five of nine films with much La or Zr, and only 0.4 to 0.6 of the four highest measured constants, those of Nb₂O₅, SrTa₂O₆, LaLuO₃ and a bismuth borate.", "electronic_dielectric_constant": 2.5, "static_dielectric_constant": 4.28, "mean_born_charges_e": {"B": 2.1, "N": -1.92, "O": -1.66, "Si": 3.21}}, "notes_on_the_results": {"caution": ["In this cell, as last relaxed in r²SCAN+rVV10 by our DFT code, boron has only two neighbours within 2 Å at 2 of 18 sites. The learned potential's fast quench often leaves such atoms, which a real glass needn't have. In r²SCAN+rVV10, cells with them typically have a harmonic mode at 1,800 to 2,100 cm⁻¹, which cells without them lack."]}, "run_times": ["r²SCAN+rVV10 relaxation, perturbation theory with a field and Allen–Feldman sums in our DFT code (97 atoms): 338 s on 16 vCPUs (AMD EPYC)."]}